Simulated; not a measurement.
{"material": "amorphous Hf₆₁Ba₃₉ oxide", "nominal_atomic_percent": {"Ba": 14.94, "Hf": 23.37, "O": 61.69}, "how_its_cells_were_made": "The learned potential PET-MAD-S 1.6 cooled 6 melts of about 100 atoms (starting temperature 4400 to 4500 K) at 97 to 99 K/ps, with its pressure corrected to DFT's, to 45% of their starting temperature, and then to 300 K in a few ps. VASP, in r²SCAN+rVV10 without spin, then relaxed each glass's atoms and volume at 0 K. Springs kept the hot anions from pairing. So fast a quench leaves more disorder than a real glass has, and the composition may really crystallise or unmix.", "cell": "Number 1 of 6. One cell's values scatter about the glass's.", "atoms_in_the_cell": {"Ba": 15, "Hf": 23, "O": 61}, "structure": {"method": "A learned potential's quench, last relaxed in r²SCAN+rVV10 by our DFT code.", "cubic_cell_side_angstrom": 11.722, "positions_angstrom": {"Ba": [[0.6, 1.86, 4.61], [8.83, 0.09, 1.94], [0.73, 5.58, 3.29], [6.43, 8.57, 0.77], [8.78, 0.26, 6.17], [0.06, 9.61, 4.15], [2.83, 6.13, 0.37], [10.75, 8.65, 0.41], [9.39, 4.87, 1.04], [7.46, 2.44, 8.48], [0.62, 11.63, 9.72], [4.07, 7.88, 4.36], [4.72, 0.25, 10.87], [3.93, 11.52, 3.8], [11.71, 3.16, 7.86]], "Hf": [[11.29, 5.93, 9.72], [3.27, 2.81, 1.93], [8.41, 10.4, 9.71], [3.22, 4.66, 8.61], [1.48, 6.74, 6.86], [7.54, 8.32, 6.59], [10.77, 9.19, 7.91], [8.77, 7.53, 3.63], [5.7, 4.09, 10.87], [7.86, 6.48, 9.36], [5.48, 10.36, 7.57], [2.81, 9.34, 1.07], [6.21, 2.6, 4.06], [6.07, 5.32, 2.15], [1.09, 0.25, 1.51], [9.07, 3.37, 4.38], [9.97, 6.02, 6.54], [3.98, 1.8, 7.38], [2.34, 10.3, 6.9], [6.64, 5.33, 5.86], [4.47, 7.84, 9.27], [3.64, 4.25, 5.31], [1.04, 2.98, 11.38]], "O": [[8.92, 0.36, 8.86], [7.44, 3.83, 2.96], [11.26, 7.23, 7.81], [1.19, 5.34, 8.48], [1.63, 11.38, 5.44], [11.25, 4.14, 10.65], [6.26, 2.23, 10.87], [0.03, 5.51, 5.87], [4.57, 2.27, 5.43], [4.17, 10.16, 5.98], [1.4, 10.46, 0.07], [0.94, 9.68, 8.23], [4.99, 1.92, 2.64], [2.64, 1.64, 0.32], [11.24, 0.03, 2.68], [5.6, 0.68, 7.58], [11.68, 1.36, 0.1], [10.43, 7.03, 2.7], [4.59, 3.07, 8.78], [4.59, 4.16, 1.0], [7.8, 6.26, 7.29], [2.61, 5.97, 5.35], [10.45, 9.88, 9.76], [3.77, 8.39, 11.11], [6.8, 7.23, 4.98], [6.36, 7.46, 10.11], [4.92, 5.06, 6.8], [8.73, 9.36, 3.03], [7.88, 1.51, 4.03], [9.47, 6.64, 10.54], [3.82, 9.67, 8.58], [7.1, 4.69, 9.5], [7.21, 3.42, 5.8], [2.69, 3.76, 3.65], [2.14, 1.36, 2.8], [2.0, 10.47, 2.57], [10.51, 3.52, 3.11], [8.39, 10.29, 11.66], [9.93, 4.96, 8.23], [10.59, 10.4, 6.43], [10.09, 2.55, 5.88], [4.87, 6.85, 2.11], [8.61, 8.65, 8.37], [4.31, 5.52, 10.05], [2.1, 7.83, 2.14], [5.8, 8.23, 7.62], [1.61, 4.0, 1.21], [5.38, 4.7, 4.18], [7.04, 10.17, 6.24], [6.93, 5.06, 0.35], [0.5, 6.93, 11.06], [6.41, 10.45, 9.42], [1.72, 8.5, 5.95], [9.44, 7.87, 5.71], [3.16, 6.8, 8.06], [2.1, 3.32, 9.75], [2.65, 0.47, 7.95], [2.6, 3.41, 6.88], [4.54, 10.2, 1.51], [8.87, 5.33, 4.95], [7.64, 6.63, 2.29]]}}, "density": {"method": "The volume that VASP's r²SCAN+rVV10 gave after the learned potential's quench.", "known_error": "It was 4% from the measured density (root mean square) in 45 oxide glasses and dense films.", "g_per_cm3": 7.36}, "thermal_conductivity": {"method": "Calculated by the harmonic theory of Allen and Feldman, in r²SCAN+rVV10 without spin, by our plane-wave PAW DFT code. That relaxed the cell's atoms again at its volume, to 0.003 eV/Å, and found its force constants by perturbation theory, at 500 eV and Γ. They were interpolated to 4×4×4 wavevectors, with the long-ranged forces of the Born charges. A mode's diffusivity sums its couplings to the others by the heat flux, and we gave that sum's delta function a Gaussian's standard deviation of 0.91 meV, which is four spacings of the lower half of the modes. The modes have Bose–Einstein statistics, and the structure is frozen at every temperature. Anharmonicity, the long free paths of sound waves, any electrons' heat and a film's interfaces are left out.", "known_error": "It usually reads low, and it failed its check on films. For about 55 bulk oxide glasses at room temperature, it gave a median 0.8 of the measured value, and 0.65 to 1.1 for eight in ten. About a quarter of those were measured as diffusivities, which we multiplied by our own heat capacities. For 19 oxide and nitride films the median was 0.8 too, but that range was 0.5 to 1.6, and it predicted the changes between one laboratory's films no better than assuming none. In–Zn and In–Ga–Zn oxides read 0.45 to 0.75, and no oxide of Hf or Zr could be checked. Other temperatures are nearly unchecked, and the cold values can be much lower still, as Si₃N₄'s was at 100 K.", "cautions": ["Some of these results are doubtful; see the notes after them."], "at_300_k_w_per_m_k": 0.557, "along_x_y_and_z_at_300_k_w_per_m_k": [0.573, 0.547, 0.551], "by_temperature_w_per_m_k": {"100 K": 0.323, "150 K": 0.414, "200 K": 0.479, "250 K": 0.525, "300 K": 0.557, "400 K": 0.597, "500 K": 0.619, "600 K": 0.632}, "notes_on_the_results": {"cautions": ["In this cell, some interpolated modes away from Γ are imaginary, and are left out."]}}, "dielectric_response": {"method": "Perturbation theory in r²SCAN+rVV10 by our DFT code, on a shifted 2×2×2 mesh, with the ions' part from the harmonic modes at Γ. One soft mode can dominate that part in a cell.", "known_error": "These weren't themselves checked against measurements. In 356 oxide cells both constants were a median 2% above those of a method in VASP, whose static constant erred by about 25% against measured oxides. That one was 1.6 to 1.8 times too high for five of nine films with much La or Zr, and only 0.4 to 0.6 of the four highest measured constants, those of Nb₂O₅, SrTa₂O₆, LaLuO₃ and a bismuth borate.", "electronic_dielectric_constant": 3.73, "static_dielectric_constant": 17.3, "mean_born_charges_e": {"Ba": 2.77, "Hf": 4.51, "O": -2.38}}, "run_times": ["r²SCAN+rVV10 relaxation, perturbation theory with a field and Allen–Feldman sums in our DFT code (99 atoms): 1,137 s on 16 vCPUs (AMD EPYC)."]}